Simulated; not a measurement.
{"formula": "K2AgTaS4", "space_group": "Fddd", "property": "lattice thermal conductivity", "of": {"temperature_K": 300}, "method": {"name": "harmonic phonons by finite displacements in r²SCAN+rVV10", "program": "Our DFT code for the forces and phonopy 4.13 for the interpolation, with our own scripts for the force constants and sums", "known_error": "In our tests of r²SCAN, 11 of 136 crystals with a measured structure had an imaginary mode, and in 7 crystals whose lowest mode was at 20i to 73i cm⁻¹, VASP's lay within 9 cm⁻¹ of it."}, "notes": ["The values leave out spin–orbit coupling.", "The remaining notes are on the crystal's structure and ground state.", "r²SCAN+rVV10 puts Cu's and Ag's filled d levels too high, so such a compound's gap is typically 0.6 to 1.1 eV too narrow, and can close."], "caution": "Some of these results are doubtful; see the notes after them.", "structure": {"origin_choice": 2, "cell": {"a": 5.907, "b": 13.071, "c": 22.381}, "sites": [["K", "16g", 0.125, 0.125, 0.4434], ["Ag", "8a", 0.125, 0.125, 0.125], ["Ta", "8b", 0.125, 0.125, 0.625], ["S", "32h", 0.0889, 0.2704, 0.9343]], "relaxed_in": "r²SCAN+rVV10", "starting_structure": "a measured one from the Crystallography Open Database"}, "values": {"conductivity_W_per_m_K": null}, "ground_state": {"method": "r²SCAN+rVV10", "program": "our DFT code", "energy_above_hull_meV_per_atom": 0, "magnetic_order": "none"}, "notes_on_the_results": {"notes": ["No conductivity was calculated, since the Boltzmann equation needs every phonon to be real.", "There are imaginary modes at 2 of the 5 wavevectors that were calculated. The lowest calculated mode is 25i cm⁻¹ at Γ. It has 50% of its kinetic energy on K and 39% on S. K moves furthest. So the crystal would distort at 0 K, unless zero-point motion prevents it. Heat can make such a structure stable, which harmonic phonons can't show."]}, "run_times": {"this_property": ["Our DFT code, r²SCAN+rVV10 single point (16 atoms, 48 k-points): 20 s on 4 vCPUs (AMD EPYC).", "Our DFT code, r²SCAN+rVV10 single point, 59 runs: from 7 s (16 atoms, 48 k-points) to 36 s (32 atoms, 24 k-points) on 16 vCPUs (AMD EPYC), summing to 19 min.", "Our DFT code, r²SCAN DFPT permittivity and Born charges with their ground state (16 atoms, 48 k-points, further k-points of its own for the field's response): 17 s on 16 vCPUs (AMD EPYC).", "phonopy, phonon spectrum and thermal properties from given force constants (16 atoms): 4 s on 4 vCPUs (AMD EPYC).", "phonopy, phonon density of states from given force constants (16 atoms): 3 s on 4 vCPUs (AMD EPYC).", "Together these used 5.3 vCPU-hours."]}}